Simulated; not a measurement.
{"material": "amorphous Y₀.₈Al₀.₂O₁.₅ on 4H-SiC", "family": "amorphous insulators on GaN and silicon carbide", "design": {"channel": "4H-SiC", "host": "Y", "guest": "Al", "share": 0.2, "nitrogen": 0}, "what": "one cell of amorphous Y₀.₈Al₀.₂O₁.₅", "formula": "Al8Y32O60", "method": "Quenched from the melt with the learned potential PET-MAD, which also gave the vibrations, and relaxed with its cell in r²SCAN (our DFT code). The gap with vibrations is from one snapshot, so its difference from the gap at rest is noisy. A gap is at Γ. It passes over one filled level for every 20 anions, and up to as many empty ones that are spread over fewer than ten atoms. The optical permittivity is from r²SCAN in VASP.", "check_against_measurements": {"summary": "Barriers for holes were compared with 18 photoemission values from three groups, mostly of simple oxides on GaN. A change of insulator within one group's values was 0.63 eV off, against 1.03 eV for predicting no change, but among the metal oxides alone it was hardly better than predicting no change. Barriers for electrons failed the same check (1.6 eV off, no better than no change), and oxynitrides, the interface's own dipole and the other properties are unchecked.", "properties": {"barrier for holes": {"bar": "missed, with an error in a change of 0.63 eV, where 0.5 was allowed and predicting no change gives 1.03", "least_change_taken_as_resolved": "0.65 eV"}}, "failed": {"barrier for electrons": "an error in a change of 1.63 eV, against a bar of 0.50 and 1.60 for predicting no change"}}, "known_limit": "Against 12 measured cases on GaN and SiC, ten of this method's conduction edges were within about 0.8 eV, as often high as low. MgO's was about 3 eV too low, and that of an oxide of Al and Ti 1.5 eV too high. So a change in the barrier for electrons between insulators was no better than predicting none.", "caveats": ["By our own rule, a cell is partly crystallised if its cations' strongest Bragg peak is over half a perfect crystal's. Glassy ones have 0.15 to 0.4 of it, and some lie between.", "The hybrid's gaps of these glasses can miss those of real films by about 2 eV either way. Silica's is 9.9 eV against a measured 8.9 (Afanas'ev and Stesmans, 2000), and MgO's barriers on GaN are 2.3 eV for holes and 0.1 for electrons, against a measured 1.2 and 2.8 (Supardan and colleagues, 2019)."], "quench_ps": 14.1, "partly_crystallised": false, "density_g_cm3": 4.461, "optical_permittivity_zz": 3.466, "gap_ev": {"r2scan": 4.227, "hse06": 5.192, "dielectric_dependent_pbe0": 6.27, "dielectric_dependent_pbe0_with_vibrations": 6.136}, "cations": {"Al": {"anions_around": 4.0, "median_bond_angstrom": 1.768}, "Y": {"anions_around": 6.0, "median_bond_angstrom": 2.278}}, "largest_force_left_ev_angstrom": 0.033, "structure_from_learned_potential": {"lattice_angstrom": [[11.43, 0.0, 0.0], [0.0, 11.43, 0.0], [0.0, 0.0, 11.43]], "sites_fractional": [["Al", 0.0056, 0.4506, 0.0014], ["O", 0.1229, 0.437, 0.8997], ["O", 0.3672, 0.9722, 0.1086], ["Y", 0.4403, 0.6729, 0.0608], ["Y", 0.9247, 0.1439, 0.1098], ["Y", 0.6635, 0.4695, 0.1028], ["Y", 0.5874, 0.1708, 0.0264], ["Y", 0.3868, 0.5351, 0.6081], ["O", 0.9396, 0.3153, 0.0201], ["O", 0.5094, 0.416, 0.512], ["O", 0.6816, 0.4294, 0.7418], ["Y", 0.7027, 0.9096, 0.0786], ["O", 0.6604, 0.1771, 0.5075], ["Y", 0.3947, 0.9851, 0.9164], ["O", 0.4495, 0.407, 0.769], ["Y", 0.2406, 0.0979, 0.6539], ["Y", 0.4582, 0.4484, 0.3292], ["O", 0.5975, 0.9835, 0.9326], ["Al", 0.368, 0.1719, 0.4365], ["Y", 0.1753, 0.6496, 0.2382], ["O", 0.4814, 0.094, 0.373], ["O", 0.2418, 0.0886, 0.4559], ["Y", 0.9122, 0.4074, 0.3205], ["O", 0.6261, 0.8987, 0.6979], ["Y", 0.637, 0.6941, 0.32], ["Al", 0.2062, 0.3969, 0.3997], ["O", 0.6202, 0.8639, 0.4216], ["O", 0.2729, 0.5118, 0.3214], ["Y", 0.7987, 0.5106, 0.616], ["Al", 0.8987, 0.6852, 0.4055], ["Al", 0.0841, 0.8904, 0.8369], ["O", 0.8671, 0.9645, 0.1511], ["Y", 0.9945, 0.9452, 0.5829], ["O", 0.0816, 0.3265, 0.3475], ["Al", 0.9432, 0.8947, 0.2622], ["Y", 0.8962, 0.6917, 0.8297], ["O", 0.4818, 0.6733, 0.683], ["Y", 0.0868, 0.3825, 0.7128], ["O", 0.7878, 0.7669, 0.9766], ["O", 0.7825, 0.1321, 0.9683], ["Y", 0.7546, 0.0095, 0.7999], ["O", 0.4175, 0.1821, 0.949], ["O", 0.0881, 0.0679, 0.1847], ["O", 0.8534, 0.2233, 0.2697], ["O", 0.5376, 0.5668, 0.196], ["Y", 0.1017, 0.6283, 0.569], ["Y", 0.5638, 0.2882, 0.6364], ["O", 0.7129, 0.1833, 0.739], ["O", 0.355, 0.508, 0.9856], ["O", 0.5879, 0.5837, 0.9383], ["O", 0.185, 0.445, 0.5479], ["O", 0.4151, 0.1741, 0.5856], ["Y", 0.5912, 0.7432, 0.815], ["O", 0.8158, 0.9957, 0.6032], ["O", 0.6181, 0.0572, 0.179], ["Y", 0.7394, 0.8171, 0.564], ["Y", 0.3203, 0.3369, 0.8992], ["O", 0.3234, 0.7928, 0.2892], ["O", 0.3825, 0.9867, 0.7234], ["O", 0.4789, 0.6343, 0.4179], ["O", 0.2696, 0.6889, 0.5197], ["O", 0.2537, 0.7171, 0.0782], ["O", 0.0572, 0.5458, 0.1135], ["O", 0.2324, 0.6166, 0.7291], ["O", 0.0147, 0.5886, 0.3807], ["O", 0.328, 0.3032, 0.3758], ["Y", 0.2069, 0.6151, 0.9188], ["O", 0.9718, 0.5562, 0.6911], ["Y", 0.8426, 0.1972, 0.5817], ["Al", 0.374, 0.748, 0.4264], ["O", 0.4133, 0.7858, 0.8908], ["Y", 0.6614, 0.1819, 0.318], ["O", 0.2181, 0.2535, 0.7583], ["Y", 0.3313, 0.8009, 0.6865], ["O", 0.8853, 0.5389, 0.9537], ["O", 0.7641, 0.6341, 0.463], ["O", 0.9809, 0.9673, 0.3893], ["Y", 0.1893, 0.9157, 0.1126], ["O", 0.1523, 0.9012, 0.6929], ["O", 0.6285, 0.3498, 0.953], ["Y", 0.4679, 0.9388, 0.2612], ["O", 0.7497, 0.6861, 0.7095], ["O", 0.5901, 0.3237, 0.2115], ["O", 0.1827, 0.9655, 0.9275], ["O", 0.0663, 0.7488, 0.8986], ["Y", 0.0824, 0.1315, 0.368], ["O", 0.8428, 0.7719, 0.2897], ["O", 0.9142, 0.3165, 0.7175], ["Al", 0.573, 0.4578, 0.8496], ["O", 0.5738, 0.8004, 0.1663], ["O", 0.0342, 0.1341, 0.5693], ["Y", 0.8032, 0.3041, 0.8672], ["O", 0.802, 0.5411, 0.212], ["O", 0.9476, 0.7622, 0.5318], ["O", 0.0477, 0.7978, 0.1971], ["Y", 0.5248, 0.0015, 0.5619], ["O", 0.4007, 0.8726, 0.5128], ["O", 0.9355, 0.9137, 0.7938], ["Y", 0.9045, 0.6724, 0.1117], ["O", 0.8344, 0.3733, 0.4857]]}, "structure_after_r2scan": {"lattice_angstrom": [[11.485, 0.19, -0.145], [0.19, 11.448, -0.096], [-0.145, -0.096, 11.389]], "sites_fractional": [["Al", 0.0081, 0.4477, 0.9987], ["O", 0.1231, 0.428, 0.8972], ["O", 0.3595, 0.969, 0.11], ["Y", 0.4403, 0.6745, 0.0567], ["Y", 0.9225, 0.1452, 0.1107], ["Y", 0.6603, 0.4653, 0.1055], ["Y", 0.589, 0.1732, 0.0267], ["Y", 0.3837, 0.533, 0.6124], ["O", 0.9355, 0.3206, 0.027], ["O", 0.506, 0.4174, 0.5127], ["O", 0.6796, 0.4326, 0.7428], ["Y", 0.6982, 0.9071, 0.0834], ["O", 0.6673, 0.1945, 0.503], ["Y", 0.3941, 0.9888, 0.9215], ["O", 0.4483, 0.4065, 0.7666], ["Y", 0.24, 0.0956, 0.6501], ["Y", 0.4564, 0.45, 0.3297], ["O", 0.6004, 0.9873, 0.9342], ["Al", 0.3714, 0.1732, 0.4383], ["Y", 0.1764, 0.6532, 0.2381], ["O", 0.485, 0.0896, 0.3789], ["O", 0.2457, 0.0937, 0.4526], ["Y", 0.9134, 0.4058, 0.3224], ["O", 0.6297, 0.8985, 0.7003], ["Y", 0.6328, 0.6913, 0.3216], ["Al", 0.2076, 0.396, 0.3968], ["O", 0.6142, 0.8605, 0.4254], ["O", 0.2702, 0.5105, 0.3207], ["Y", 0.7989, 0.5107, 0.6198], ["Al", 0.8981, 0.6842, 0.4038], ["Al", 0.0853, 0.8937, 0.8329], ["O", 0.8581, 0.9721, 0.1582], ["Y", 0.9932, 0.9454, 0.5796], ["O", 0.0851, 0.324, 0.3437], ["Al", 0.9401, 0.8928, 0.2609], ["Y", 0.9018, 0.6962, 0.8287], ["O", 0.483, 0.6681, 0.6903], ["Y", 0.0836, 0.3778, 0.706], ["O", 0.7885, 0.769, 0.9737], ["O", 0.7827, 0.1375, 0.9677], ["Y", 0.7556, 0.0122, 0.8015], ["O", 0.4177, 0.1829, 0.952], ["O", 0.0854, 0.0655, 0.1821], ["O", 0.8547, 0.222, 0.2742], ["O", 0.5354, 0.5648, 0.1968], ["Y", 0.1029, 0.6279, 0.571], ["Y", 0.564, 0.2883, 0.636], ["O", 0.7151, 0.1855, 0.7378], ["O", 0.3573, 0.508, 0.9804], ["O", 0.5887, 0.5847, 0.9405], ["O", 0.1854, 0.4444, 0.5461], ["O", 0.4185, 0.1715, 0.589], ["Y", 0.5974, 0.7436, 0.8184], ["O", 0.814, 0.9974, 0.5993], ["O", 0.6085, 0.0548, 0.1782], ["Y", 0.7423, 0.8175, 0.5653], ["Y", 0.3221, 0.3363, 0.8945], ["O", 0.3183, 0.7955, 0.2931], ["O", 0.3801, 0.9846, 0.7279], ["O", 0.4784, 0.6355, 0.4156], ["O", 0.2694, 0.6859, 0.5217], ["O", 0.2537, 0.7151, 0.0772], ["O", 0.0643, 0.5485, 0.1052], ["O", 0.2333, 0.6172, 0.7333], ["O", 0.0158, 0.5888, 0.376], ["O", 0.3329, 0.3038, 0.3748], ["Y", 0.1989, 0.6077, 0.9228], ["O", 0.9751, 0.5562, 0.6894], ["Y", 0.8435, 0.1995, 0.5831], ["Al", 0.37, 0.7473, 0.4305], ["O", 0.4228, 0.792, 0.8946], ["Y", 0.6633, 0.1767, 0.3171], ["O", 0.2212, 0.2528, 0.752], ["Y", 0.3309, 0.7978, 0.6952], ["O", 0.8932, 0.5428, 0.9459], ["O", 0.7676, 0.633, 0.4607], ["O", 0.9881, 0.964, 0.387], ["Y", 0.1849, 0.9117, 0.1066], ["O", 0.151, 0.8992, 0.6905], ["O", 0.6249, 0.3504, 0.9504], ["Y", 0.4635, 0.9377, 0.2619], ["O", 0.753, 0.687, 0.7088], ["O", 0.5931, 0.3196, 0.2088], ["O", 0.183, 0.9689, 0.9242], ["O", 0.0712, 0.7547, 0.8946], ["Y", 0.0819, 0.1298, 0.3666], ["O", 0.842, 0.7729, 0.2879], ["O", 0.9126, 0.3179, 0.7227], ["Al", 0.5695, 0.4608, 0.8484], ["O", 0.5713, 0.7985, 0.1664], ["O", 0.0358, 0.1334, 0.5688], ["Y", 0.8008, 0.3072, 0.8684], ["O", 0.8025, 0.5386, 0.2088], ["O", 0.9462, 0.7628, 0.5315], ["O", 0.0426, 0.7971, 0.1896], ["Y", 0.517, 0.9931, 0.5671], ["O", 0.3944, 0.8685, 0.5222], ["O", 0.936, 0.9201, 0.7925], ["Y", 0.9024, 0.6667, 0.1111], ["O", 0.8491, 0.3762, 0.4904]]}, "run_times": ["r²SCAN and HSE06 on the channel's crystal in our DFT code (8 atoms): 8 s on 16 vCPUs (Intel Xeon).", "melt, quench and vibrations of the glass with PET-MAD, 6 runs (100 atoms): 1,628 to 1,835 s each on 4 vCPUs (AMD EPYC, Intel Xeon).", "r²SCAN relaxation of the glass in our DFT code, 6 runs (100 atoms): 88 to 340 s each on 16 vCPUs (AMD EPYC, Intel Xeon).", "levels of the glass in our DFT code, once with HSE06 and twice with dielectric-dependent PBE0, 6 runs (100 atoms): 212 to 380 s each on 16 vCPUs (AMD EPYC, Intel Xeon).", "melt and quench of the insulator on the channel with PET-MAD, 10 runs (280 atoms): 792 to 1,312 s each on 16 vCPUs (AMD EPYC, Intel Xeon).", "r²SCAN relaxation of the stack in our DFT code, 10 runs (376 atoms): 216 to 580 s each on 16 vCPUs (AMD EPYC, Intel Xeon)."]}